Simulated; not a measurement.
{"property": "core-level binding energies and their shifts (XPS)", "surface": "α-cristobalite SiO₂(101) with 4.9 single silanols per nm²", "species": "What this step leaves on the surface.", "step": "Co-reactant's ligand exchange, on α-cristobalite SiO₂(101) with 4.9 single silanols per nm²: first SiH(NMe₂)₃ binds at O–H and loses NMe₂ as HNMe₂; and in this step NH₃ replaces the grafted group's NMe₂ with NH₂, releasing HNMe₂", "equation": "O–SiH(NMe₂)₂* + NH₃ → O–SiH(NH₂)(NMe₂)* + HNMe₂", "notation": "A star marks what is bound to the surface. The atoms before a grafted atom count the surface's hydrogens that its ligands have taken, and it may be bonded to more. NMe₂ is dimethylamido.", "molecules": ["SiH(NMe₂)₃, tris(dimethylamino)silane (3DMAS)", "NH₃, ammonia", "HNMe₂, dimethylamine"], "structure_from": "r²SCAN+rVV10 in our DFT code relaxed it, after a search with a learned potential. In that functional the step's energy is -0.11 eV, where a negative one is downhill. That doesn't show that the step occurs, and the product may have lower forms.", "series": ["Core levels after a step on several surfaces: first SiH(NMe₂)₃ binds at X–H and loses NMe₂ as HNMe₂; and in this step NH₃ replaces the grafted group's NMe₂ with NH₂, releasing HNMe₂, changing the surface", "Core levels after a step on α-cristobalite SiO₂(101) with 4.9 single silanols per nm²: first SiHL₃ binds at O–H and loses L as HL; and in this step NH₃ replaces the grafted group's L with NH₂, releasing HL, changing the ligand L", "Core levels after a step on α-cristobalite SiO₂(101) with 4.9 single silanols per nm²: first a precursor of Si binds at O–H and loses NMe₂ as HNMe₂; and in this step NH₃ replaces the grafted group's NMe₂ with NH₂, releasing HNMe₂, changing the rest of the precursor", "Core levels after a step on α-cristobalite SiO₂(101) with 4.9 single silanols per nm²: first SiH(NMe₂)₃ binds at O–H and loses NMe₂ as HNMe₂; and in this step NH₃ replaces the grafted group's L with NH₂, releasing HL, changing which ligand L reacts", "Core levels after a step on α-cristobalite SiO₂(101) with 4.9 single silanols per nm²: first SiH(NMe₂)₃ binds at O–H and loses NMe₂ as HNMe₂; and in this step HY replaces the grafted group's NMe₂ with Y, releasing HNMe₂, changing the molecule HY"], "slab": "The slab was cut from the bulk crystal, with two sheets of tetrahedra. Its lowest layers are held at the bulk's places, and their cut bonds are capped with H. Its top was annealed with the learned potential PET-MAD-S 1.6, and r²SCAN+rVV10 then chose among several forms. Here its cell has 64 O, 33 Si, 24 H, 2 C and 2 N in all, on 1.63 nm², which makes 0.61 of the added species per nm².", "definition": "A binding energy is the energy that takes one electron out of that atom's core shell, with the other electrons relaxed and the nuclei held, as in the main line of an X-ray photoelectron spectrum (XPS). It counts from the clean face's vacuum level, with the substrate's own lines held where they are on the clean face, as spectra are aligned in practice. A measured spectrum counts from the sample's Fermi level, and so lies several eV lower, so it's the distances between the lines here, the substrate's included, that compare with one. A shift is this line less the other, so that a positive one is a higher binding energy. Its initial-state part is the change in the depth of the shell's Kohn–Sham level without a hole, and its final-state part is the rest, which is negative where the hole is better screened. Satellites, multiplets and vibrations are left out.", "method": "Plane-wave PAW DFT in VASP 6.6.1, in r²SCAN, HSE06 and PBEsol, all on that one structure, with a cutoff of 450 eV, real-space projectors, Gaussian smearing of 0.05 eV, the Γ point, and the Coulomb kernel cut off across the vacuum. The PAW files are O, Si_GW, H, C and N_GW. Each energy is the difference of two self-consistent total energies, with and without the hole (ΔSCF). The hole is spherical and has no spin, and the rest of the core is frozen. The runs have no spin. The electron leaves the slab. Our own classical correction turns the thin slab, with a hole in every cell, into a thick solid with one hole. It treats the hole as a charge in a layered dielectric (after Komsa and Pasquarello, Phys. Rev. Lett. 110, 095505, 2013), whose permittivity is the slab's own answer to a field in r²SCAN. With a hole the bands' fillings are held, with few or no empty bands, so VASP's warnings of too few bands and of their order are expected. The energy is minimised until a step gains under 3 meV, or for at most 16 steps (twice, if those still gain over 30), in PBEsol from the ground state's orbitals, and then in each other functional from the last one's. That aims at the state which grows out of the ground state, though where the hole pulls an empty level down, electrons can drift into it. Charges are Bader's, from critic2, and count the hole's own. They're only a rough guide to a shift, since a hole makes its atom's basin swell, and the border between two atoms of one element moves easily. So a species' gain of Bader electrons overstates what the hole draws from the slab, most of all where its atom is bonded to the surface. A bond here is a distance within about 0.4 Å of the sum of two covalent radii. For H that is 0.3 Å, so a line's fragment may be named without an H that bridges to the surface.", "scale": "The calculation gives only differences, so each functional is made to match one measured line of each element, which no shift depends on: Si 2p3/2 at 107.1 eV in SiH4 gas (our estimate from the 107.3 eV that Ozaki et al., 2016 give for Si 2p, which we take for the doublet's centre); N 1s at 405.52 eV in NH3 gas (as given by Jana and Herbert, 2023); C 1s at 290.84 eV in CH4 gas (as given by Wang and Chong, 2025); O 1s at 539.9 eV in H2O gas (as given by Ozaki et al., 2016).", "known_errors": "Our lab check was on OH, water and small molecules on oxides, half of them on TiO₂. r²SCAN missed 14 measured shifts between two lines of one element in one sample by 0.30 eV on average, or 11% of their mean size (HSE06 by 0.31 eV and PBEsol by 0.29 eV), and by 1.1 at most, and had the right sign in 14 of the 14 of 0.2 eV or more. It missed 4 distances between lines of unlike elements by 0.34 eV on average, or 0.16% (HSE06 by 0.26 eV and PBEsol by 0.53 eV), and by 0.5 at most. That met our own marks. It had no case like this one, with such a species on this sort of substrate, so these values' errors may be larger. On the molecules by which we chose the PAW files, r²SCAN's shifts differed on average from those of all-electron PySCF, whose whole core relaxes, by 0.18 eV for Si (7%; 6 molecules; 0.11 eV in the final-state part alone), 0.04 eV for N (1%; 8 molecules; 0.02 eV in the final-state part alone), 0.05 eV for C (1%; 10 molecules; 0.03 eV in the final-state part alone) and 0.03 eV for O (2%; 8 molecules; 0.05 eV in the final-state part alone). In tests on a few insulators and semiconductors, a line moved by 0.03 eV on average and 0.16 at most with the holes twice as far apart, at the same coverage (21 holes, in PBEsol); by 0.03 eV on average and 0.10 at most with a thicker slab (9 holes, in PBEsol); by 0.01 eV on average and 0.08 at most with a finer k-mesh (15 holes, in PBEsol); by 0.03 eV on average and 0.13 at most with a cutoff of 600 eV and exact projectors (9 holes, in r²SCAN). Between our thin slabs of one compound, the distance of the substrate's own lines from each other varies by up to about 0.4 eV (0.7 in SrTiO₃). No shift of a surface species from a free molecule was checked against measurements, and such a one also has the error of the face's vacuum level. The lines are for this coverage, and include the field of the species in the other cells. In three PBEsol tests outside metals, a quarter of the coverage moved a line by 0.14 to 0.37 eV, or 14 to 27% of the species' change to the vacuum level. A line also depends on its structure: bonds 0.02 Å shorter moved one molecule's Hf 4f by 0.22 eV.", "substrate": {"about": "Its own lines are of a hole on one atom near the clean slab's middle, which is only 4 Å under its outermost atoms, moved by their initial-state shifts to the mean of that element's atoms there.", "binding_energy_eV": {"Si 2p3/2": {"r²SCAN": 108.64, "HSE06": 108.69, "PBEsol": 108.4}, "O 1s": {"r²SCAN": 537.97, "HSE06": 537.95, "PBEsol": 537.94}}, "electronic_permittivity_in_the_slab's_middle_in_r²SCAN": 2.2, "change_of_the_vacuum_level_from_the_clean_face's_in_r²SCAN_eV": -0.54}, "lines": [{"line": "Si 2p3/2", "atom": "Si1", "which_is": "Si in C2H9N2Si, bonded to H and 2 N, and to O of the surface", "atoms_like_it_with_itself": 1, "bond_lengths_ang": {"H": [1.48], "N": [1.73, 1.73], "surface O": [1.61]}, "height_over_the_clean_face's_outermost_heavy_atom_ang": 1.5, "binding_energy_eV": {"r²SCAN": 107.59, "HSE06": 107.63, "PBEsol": 107.47}, "shifts": [{"from": "the substrate's own line", "eV": {"r²SCAN": -1.06, "HSE06": -1.07, "PBEsol": -0.94}, "initial-state_part_in_r²SCAN_eV": -0.93, "final-state_part_in_r²SCAN_eV": -0.13}, {"from": "free SiH(NMe2)3's Si bonded to H and 3 N", "eV": {"r²SCAN": 1.43, "HSE06": 1.42, "PBEsol": 1.38}, "initial-state_part_in_r²SCAN_eV": 1.71, "final-state_part_in_r²SCAN_eV": -0.28}], "in_r²SCAN": {"bader_charge_without_and_with_the_hole_e": [3.01, 2.87], "species'_gain_of_bader_electrons_with_the_hole": 0.23, "correction_for_the_hole's_images_already_included_eV": 2.21}}, {"line": "N 1s", "atom": "N2", "which_is": "N in C2H9N2Si, bonded to 2 H and Si", "atoms_like_it_with_itself": 1, "bond_lengths_ang": {"H": [1.01, 1.02], "Si": [1.73]}, "hydrogen_bonds": ["accepted from O, 1.81 Å from the H", "donated to O, 2.19 Å from the H"], "height_over_the_clean_face's_outermost_heavy_atom_ang": 1.3, "binding_energy_eV": {"r²SCAN": 404.81, "HSE06": 404.83, "PBEsol": 404.83}, "shifts": [{"from": "free NH3's N bonded to 3 H", "eV": {"r²SCAN": -0.71, "HSE06": -0.69, "PBEsol": -0.69}, "initial-state_part_in_r²SCAN_eV": 1.1, "final-state_part_in_r²SCAN_eV": -1.81}], "in_r²SCAN": {"bader_charge_without_and_with_the_hole_e": [-1.63, -1.38], "species'_gain_of_bader_electrons_with_the_hole": 0.14, "correction_for_the_hole's_images_already_included_eV": 2.2}}, {"line": "C 1s", "atom": "C3", "which_is": "C in C2H9N2Si, bonded to 3 H and N", "atoms_like_it_with_itself": 2, "bond_lengths_ang": {"H": [1.09, 1.09, 1.1], "N": [1.47]}, "height_over_the_clean_face's_outermost_heavy_atom_ang": 1.6, "binding_energy_eV": {"r²SCAN": 291.13, "HSE06": 291.16, "PBEsol": 291.09}, "shifts": [{"from": "free SiH(NMe2)3's C bonded to 3 H and N", "eV": {"r²SCAN": 0.0, "HSE06": 0.02, "PBEsol": -0.02}, "initial-state_part_in_r²SCAN_eV": 0.6, "final-state_part_in_r²SCAN_eV": -0.6}], "in_r²SCAN": {"bader_charge_without_and_with_the_hole_e": [0.31, -0.76], "species'_gain_of_bader_electrons_with_the_hole": 0.09, "range_of_the_like_atoms'_initial-state_shifts_from_this_one_eV": [0.0, 0.25], "correction_for_the_hole's_images_already_included_eV": 2.23}}, {"line": "N 1s", "atom": "N4", "which_is": "N in C2H9N2Si, bonded to 2 C and Si", "atoms_like_it_with_itself": 1, "bond_lengths_ang": {"C": [1.46, 1.47], "Si": [1.73]}, "hydrogen_bonds": ["accepted from O, 1.99 Å from the H"], "height_over_the_clean_face's_outermost_heavy_atom_ang": 1.6, "binding_energy_eV": {"r²SCAN": 404.37, "HSE06": 404.43, "PBEsol": 404.53}, "shifts": [{"from": "free SiH(NMe2)3's N bonded to 2 C and Si", "eV": {"r²SCAN": 0.63, "HSE06": 0.64, "PBEsol": 0.62}, "initial-state_part_in_r²SCAN_eV": 1.22, "final-state_part_in_r²SCAN_eV": -0.59}], "in_r²SCAN": {"bader_charge_without_and_with_the_hole_e": [-1.54, -1.32], "species'_gain_of_bader_electrons_with_the_hole": 0.12, "correction_for_the_hole's_images_already_included_eV": 2.24}}, {"line": "O 1s", "atom": "O5", "which_is": "surface O bonded to Si, and to Si of the species", "atoms_like_it_with_itself": 1, "bond_lengths_ang": {"Si": [1.6], "species Si": [1.61]}, "height_over_the_clean_face's_outermost_heavy_atom_ang": 0.1, "binding_energy_eV": {"r²SCAN": 537.96, "HSE06": 537.91, "PBEsol": 537.97}, "shifts": [{"from": "the substrate's own line", "eV": {"r²SCAN": -0.01, "HSE06": -0.04, "PBEsol": 0.03}, "initial-state_part_in_r²SCAN_eV": -0.06, "final-state_part_in_r²SCAN_eV": 0.05}], "in_r²SCAN": {"bader_charge_without_and_with_the_hole_e": [-1.63, -0.91], "correction_for_the_hole's_images_already_included_eV": 2.1}}], "agreement_of_the_functionals": {"shifts_whose_sign_they_agree_on": 4, "shifts_whose_sign_they_disagree_on": 0, "other_shifts_within_0.1_eV_of_zero_in_one_or_more": 2, "their_mean_span": "0.05 eV, or 8% of the shifts' mean size"}, "clean_face's_top_atoms'_binding_energies_in_r²SCAN_eV": ["O bonded to H and Si, 0.3 Å deep: 538.52", "Si bonded to 4 O, 1.4 Å deep: 108.74", "O bonded to 2 Si, 1.3 Å deep: 538.13", "Si bonded to 4 O, 1.8 Å deep: 108.64", "O bonded to 2 Si, 1.9 Å deep: 538.04", "Si bonded to 4 O, 2.3 Å deep: 108.73", "O bonded to 2 Si, 2.9 Å deep: 537.98", "Si bonded to 4 O, 2.9 Å deep: 108.63"], "structure": {"about": "In Å, with z along the outward normal. The atoms with lines are numbered, and the rest of the species and the slab's nearest atoms follow.", "cell_ang": [[12.857, 0.0, 0.0], [-2.052, 12.692, 0.0], [0.0, 0.0, 22.0]], "atoms": ["Si1 0.00 0.00 0.00", "N2 -1.45 -0.93 -0.13", "C3 2.68 -0.24 0.17", "N4 1.41 -0.99 0.16", "O5 0.23 0.86 -1.35", "H -0.20 0.93 1.14", "C 1.41 -2.02 1.19", "H 0.48 -2.59 1.17", "H 1.54 -1.61 2.20", "H 2.23 -2.72 1.01", "H 2.81 0.32 1.10", "H 2.71 0.46 -0.66", "H 3.51 -0.93 0.07", "H -1.35 -1.80 -0.66", "H -1.95 -1.11 0.73", "Si 0.44 1.45 -2.82", "H -2.63 -0.02 -1.15", "H 0.95 -2.26 -1.30", "O 0.26 -2.85 -1.69", "O 4.00 -2.63 -1.46", "O -0.90 2.25 -3.23", "O 1.70 2.46 -2.77", "O 0.68 0.27 -3.90", "O -3.24 0.43 -1.79", "O 2.85 -0.97 -3.18", "O -2.57 -1.66 -3.29", "H 4.01 -3.60 -1.50", "Si 4.18 -1.84 -2.86", "Si 0.27 -3.44 -3.20", "O 5.43 -0.81 -2.78", "O -1.24 -3.86 -3.58"]}, "run_times": ["the ground state of a slab in VASP, in PBEsol and then r²SCAN and then HSE06, with its answer to a field (125 atoms): 1,668 s on 16 vCPUs (AMD EPYC).", "a core hole of a slab in VASP, in PBEsol and then r²SCAN and then HSE06, 5 runs (125 atoms): 713 to 1,021 s each on 16 vCPUs (AMD EPYC, Intel Xeon)."]}